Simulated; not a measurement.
{"formula": "Sc5In", "space_group": "Cmmm", "property": "magnetic moments under pressure", "method": {"name": "r²SCAN, from cells of slightly less and more volume with the shape and atoms relaxed, at 0 K", "program": "dft", "known_error": "In our tests of r²SCAN on three strongly magnetic metals, the net moment's fall with pressure was within 12% of the measured one in two of them, but three times too small in YFe₂, and in 29 crystals whose d ln m/d ln V was 1 or more, another meta-GGA found no magnetic order in half, and typically differed by a factor of two in the rest."}, "caution": "The crystal's structure or ground state is in some doubt; see the notes after the results.", "values": {"log_moment_slope_with_log_volume": 0.74, "hydrostatic_bulk_modulus_GPa": 62.0}, "structure": {"cell": {"a": 4.555, "b": 14.014, "c": 4.485}, "sites": [["Sc", "2a", 0, 0, 0], ["Sc", "4i", 0, 0.3324, 0], ["Sc", "4j", 0, 0.161, 0.5], ["In", "2c", 0.5, 0, 0.5]], "relaxed_in": "r²SCAN", "starting_structure": "a calculated one from the Alexandria database"}, "ground_state": {"method": "r²SCAN", "program": "dft", "energy_above_hull_meV_per_atom": 43, "magnetic_order": "antiferromagnetic"}, "notes_on_the_results": {"notes": ["With 2% less and more volume (steps of 0.02 in ln V), and the shape and atoms relaxed, in the same magnetic order, the pressure changes by +1.28 and −1.19 GPa, which is a bulk modulus of 62.0 GPa. Each 1% of volume changes a by 0.35%, b by 0.31% and c by 0.34%.", "The integral of the spin density's size, which is 0.47 μB per atom, changes by −1.53% when squeezed and by +1.41% when stretched, so d ln m/d ln V is 0.74.", "The remaining notes are on the crystal's structure and ground state.", "DFT often gives a metal weak moments that the real one lacks, so this one's may not be real.", "In its magnetic order, a distortion shifts atoms by up to 0.03 Å, which is averaged out in the structure that is given."]}, "run_times": {"this_property": ["r²SCAN relaxation in a fixed cell, 6 runs (12 atoms, 324 k-points, spin-polarised): from 38 s (1 step) to 1.8 min (4 steps) on 16 vCPUs, summing to 6.5 min."]}}